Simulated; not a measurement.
{"formula": "Li3DySb2", "space_group": "P-3m1", "property": "point defect", "of": {"defect": "Pr on Dy's site"}, "method": {"name": "HSE06 supercell at one k-point, with the atoms held where r²SCAN left them after a search in PBEsol, and corrected for its size, with the 4f electrons of Pr held in the core, as many as Pr³⁺ has", "program": "VASP 6.6.1, with our DFT code for the band gap and the permittivities, and pydefect 0.10.1 for the correction", "known_error": "This sort of defect wasn't checked systematically, but donors' levels deeper than 0.1 eV were 0.3 eV from measured ones on average, and anion vacancies' 0.5 eV; any level at which the 4f shell of Pr gains or loses an electron is missing, and so is any charge that needs one; those tests had no host whose gap r²SCAN closes."}, "notes": ["Charges from +2 to −2 were calculated, in a supercell of 54 atoms whose images lie 10.6 Å apart. There, at one mean-value k-point, away from Γ, VASP relaxed 15 defect structures with PBEsol, and then, with r²SCAN, the best at each charge that the defect held. A relaxation stops, often at its first step in the second functional, once it is predicted to gain under 4 meV more in the first or 8 meV in the second, and that gain is counted. One that runs out of steps may have up to 50 meV left. The size correction (after Kumagai and Oba) uses a static permittivity of 24 to 28 by axis, from our DFT code's perturbation theory with r²SCAN. That functional gives this crystal next to no gap, so the permittivity is a rough one, from a coarse k-mesh that avoids the points of high symmetry.", "The 4f electrons of Pr are held in the core, so any band edge, level or trapping that they would bring is left out.", "An electron that might trap itself beside it wasn't sought. Only the nearest neighbours are listed, so longer bonds may be left out.", "The remaining notes are on the crystal's structure and ground state.", "Dy is calculated as trivalent, with its 4f electrons held in the core, so their moment and levels are left out. Its PAW file is pslibrary's, regenerated with an added f projector that was set by agreement with VASP.", "The ground state's values with spin–orbit coupling are our DFT code's without it, plus the changes that VASP finds in r²SCAN, since our DFT code can't add it with our PAW files that hold 4f electrons in the core."], "caution": "Some of these results are doubtful; see the notes after them.", "structure": {"cell": {"a": 4.527, "c": 7.172}, "sites": [["Li", "1a", 0, 0, 0], ["Li", "2d", "1/3", "2/3", 0.1475], ["Dy", "1b", 0, 0, 0.5], ["Sb", "2d", "1/3", "2/3", 0.7479]], "relaxed_in": "r²SCAN", "starting_structure": "a calculated one from the Materials Project"}, "values": {"host_band_gap_eV": 0.12, "stable_charges": [0], "transition_levels": []}, "ground_state": {"method": "r²SCAN", "program": "our DFT code", "energy_above_hull_meV_per_atom": 0, "magnetic_order_without_4f_moments": "none"}, "notes_on_the_results": {"notes": ["VASP then ran HSE06 on one of the defect's structures and on the perfect cell, with the atoms held. Those are the states that were stable in r²SCAN or might become so, and the hybrid hasn't tested any other charge. The valence-band top is the perfect cell's highest level, moved by r²SCAN's step from its k-point to the true top, and the gap of 0.1 eV is HSE06's by our DFT code. Spin–orbit coupling is left out, and may narrow that gap by up to a few tenths of an eV. The 4f electrons of Dy are held in the core, so any band edge, level or trapping that they would bring is left out.", "The defect is neutral at every Fermi level, with no level found in the gap. No positive state was found to be stable in the gap. No negative state was found to be stable in the gap.", "Counting from the valence-band top, the study from r²SCAN's energies, in the same gap, has no level in the gap.", "At a charge of 0, it has 6 Sb at 3.22 Å and 8 Li at 3.63 to 3.66 Å, where Dy had 6 Sb at 3.16 Å and 8 Li at 3.59 to 3.64 Å.", "In r²SCAN the crystal's bands meet or nearly do, so its step to the valence-band top is rough.", "The remaining notes are on the crystal's structure and ground state.", "The ground state's bands, in r²SCAN, touch or overlap only slightly, and that functional can close a real gap."]}, "run_times": {"this_property": ["Our DFT code, r²SCAN single point, 2 runs (6 atoms): 6 s (100 k-points) and 8 s (384 k-points) on 4 vCPUs (AMD EPYC).", "Our DFT code, HSE06 single point with band energies (6 atoms, 144 k-points, bands at 1 k-point): 38 s on 16 vCPUs (AMD EPYC).", "Our DFT code, r²SCAN single point with band energies (6 atoms, 196 k-points, bands at 4 k-points): 7 s on 4 vCPUs (AMD EPYC).", "Our DFT code, r²SCAN DFPT permittivity and Born charges with their ground state (6 atoms, 75 k-points): 1.8 min on 4 vCPUs (AMD EPYC).", "Our DFT code, r²SCAN DFPT Γ-point phonons with their ground state (6 atoms, 75 k-points): 4.2 min on 4 vCPUs (AMD EPYC).", "pydefect, finite-size charge corrections, 12 runs: 2 to 3 s each on 4 vCPUs (AMD EPYC), summing to 31 s.", "Its runs, timed or not, include those on the perfect crystal, and the semilocal search for the defect's structures."]}}